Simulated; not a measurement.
{"series": "SiCl4* → SiCl3* + Cl* on CoSi(100)", "what_changes": "the layer that covers the face", "about": "These values are gathered from the members' own records, and the series may have further members that aren't given here. A pair of members is compared in the methods that have both. The methods disagree on it if two put it in opposite orders, each by more than any stated margin, and it's otherwise too close to tell if one is within that margin. Signs are counted likewise. A percentage is null where the mean size is within the margin. Agreement between methods doesn't show that they're right.", "quantities": [{"quantity": "the top above the free molecule, in eV", "methods_and_checks": ["Plane-wave PAW DFT. rev-vdW-DF2 made the structures and vibrations, from starts that learned potentials proposed, and r²SCAN+rVV10, optB88-vdW and RPBE are single points on those structures. optB88-vdW is close kin to rev-vdW-DF2, so their agreement shows little. RPBE has no dispersion, so it binds large fragments too weakly, to the slab and to each other. A star marks what is adsorbed. Energies are electronic, with no zero-point energy unless they say so. PET-MAD ran with D3 dispersion. A covered cell keeps its whole layer, and no barrier to getting through that is counted. Against 15 barriers of small molecules on Ru, Rh, Ir and NiAl, derived from measurements (three are those of functionals that match molecular beams, one of them RPBE), the mean absolute error was 0.41 eV (46% of the mean size) in rev-vdW-DF2, 0.50 (55%) in r²SCAN+rVV10, 0.35 (39%) in optB88-vdW and 0.16 (18%) in RPBE. On average rev-vdW-DF2 put the 7 from the gas 0.56 eV (77%) too low, the 5 splittings on the surface 0.29 eV (31%) too low and the 3 recombinations 0.28 eV (22%) too high. In rev-vdW-DF2, 29 differences between them of over 0.2 eV (0.87 on average) were 58% off, and 86% had the right sign. So rev-vdW-DF2 missed our pass mark (0.2 eV and 25%, with differences under 50% off and 85% right in sign). RPBE met it. Trends between faces are barely tested. No measured case had a halogen, a precursor or a large ligand, or was on Mo or a silicide. That check is of clean faces. Among spectators only two values were checked, water's binding among O on Ru and CO's barrier to burning among O on Rh (with 0.44 of a layer, against the measured 0.5), and the mean absolute error was 0.18 eV (20% of the mean size) in rev-vdW-DF2, 0.33 (37%) in r²SCAN+rVV10, 0.18 (21%) in optB88-vdW and 0.27 (30%) in RPBE. These are too few for a pass."], "members": [{"member": "none", "rev-vdW-DF2": -0.11, "r²SCAN+rVV10": -0.1, "optB88-vdW": -0.15, "RPBE": 1.08}, {"member": "iPr-dad*, 1 in the cell, or 0.6 a nm² (iPr-dad is 1,4-diisopropyl-1,4-diazabutadiene, C8H16N2)", "note": "The reactants are still whole on both sides of this saddle, so it only changes how they're bound. Its own record lists doubts.", "rev-vdW-DF2": -0.42, "r²SCAN+rVV10": -0.47, "optB88-vdW": -0.51, "RPBE": 1.0}, {"member": "iPr-amd*, 2 in the cell, or 1.3 a nm² (iPr-amd is N,N'-diisopropylacetamidinate, C8H17N2)", "note": "The reactants are still whole on both sides of this saddle, so it only changes how they're bound. Its own record lists doubts.", "rev-vdW-DF2": 0.01, "r²SCAN+rVV10": -0.03, "optB88-vdW": -0.15, "RPBE": 1.99}, {"member": "(Cp)*, 3 in the cell, or 1.9 a nm² (Cp is cyclopentadienyl, C5H5)", "note": "The reactants are still whole on both sides of this saddle, so it only changes how they're bound. Its own record lists doubts.", "rev-vdW-DF2": -0.34, "r²SCAN+rVV10": -0.35, "optB88-vdW": -0.44, "RPBE": 1.0}, {"member": "(EtCp)*, 3 in the cell, or 1.9 a nm² (EtCp is ethylcyclopentadienyl, C7H9)", "note": "The reactants are still whole on both sides of this saddle, so it only changes how they're bound. Its own record lists doubts.", "rev-vdW-DF2": -0.12, "r²SCAN+rVV10": -0.11, "optB88-vdW": -0.25, "RPBE": 1.3}, {"member": "acac*, 4 in the cell, or 2.6 a nm² (acac is acetylacetonate, C5H7O2)", "rev-vdW-DF2": 1.08, "r²SCAN+rVV10": 1.3, "optB88-vdW": 0.78, "RPBE": 2.26}, {"member": "CH2CHCH2*, 4 in the cell, or 3.4 a nm²", "note": "Its own record lists doubts. ", "rev-vdW-DF2": 0.57, "r²SCAN+rVV10": 0.76, "optB88-vdW": 0.42, "RPBE": 2.32}, {"member": "CO*, 4 in the cell, or 3.4 a nm²", "note": "The reactants are still whole on both sides of this saddle, so it only changes how they're bound. Its own record lists doubts.", "rev-vdW-DF2": -0.35, "r²SCAN+rVV10": -0.39, "optB88-vdW": -0.42, "RPBE": 0.94}, {"member": "PF3*, 4 in the cell, or 3.4 a nm²", "note": "The reactants are still whole on both sides of this saddle, so it only changes how they're bound. Its own record lists doubts.", "rev-vdW-DF2": -0.22, "r²SCAN+rVV10": -0.39, "optB88-vdW": -0.35, "RPBE": 1.59}, {"member": "Cl*, 8 in the cell, or 6.8 a nm²", "note": "The reactants are still whole on both sides of this saddle, so it only changes how they're bound. Its own record lists doubts. ", "rev-vdW-DF2": 1.43, "r²SCAN+rVV10": 1.46, "optB88-vdW": 1.34, "RPBE": 3.57}, {"member": "Si*, 16 in the cell, or 13.7 a nm²", "note": "The saddle's mode hardly changes the reacting Si–Cl distance, so it's mainly another motion, such as a turn, a slide or an approach to the slab.", "rev-vdW-DF2": 0.11, "r²SCAN+rVV10": 0.25, "optB88-vdW": 0.02, "RPBE": 1.16}, {"member": "Co*, 24 in the cell, or 20.5 a nm²", "note": "Its own record lists doubts.", "rev-vdW-DF2": -0.33, "optB88-vdW": -0.37, "RPBE": 1.02}]}]}